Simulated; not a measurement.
{"formula": "K3IO5", "space_group": "P4/nmm", "property": "Bader charges", "method": {"name": "r²SCAN, with Bader's analysis of the density", "program": "our DFT code", "known_error": "In our tests on over 100 crystals, our DFT code's and VASP's mean charges of an element differed by 0.01 e in the median, and by about 0.3 e at most, in perchlorates, where our DFT code's match a calculation with all the electrons."}, "notes": ["A Bader charge is not an oxidation state: in a salt it's usually smaller, and in an alloy it also counts how the atoms share the space.", "Our own script averages the atoms' charges, and gives any maximum of the density on a bond between two like atoms of a non-metal or metalloid to those atoms.", "The values leave out spin–orbit coupling.", "The remaining notes are on the crystal's structure and ground state.", "The gap in r²SCAN is typically 20 to 30% too narrow, by our tests."], "structure": {"origin_choice": 2, "cell": {"a": 6.233, "c": 8.121}, "sites": [["K", "2a", 0.75, 0.25, 0], ["K", "2b", 0.75, 0.25, 0.5], ["K", "2c", 0.25, 0.25, 0.2101], ["I", "2c", 0.25, 0.25, 0.7413], ["O", "2c", 0.25, 0.25, 0.5196], ["O", "8j", 0.0444, 0.0444, 0.7874]], "relaxed_in": "r²SCAN", "starting_structure": "a calculated one from the Materials Project"}, "values": {"mean_charges_e": {"K": 0.87, "I": 3.42, "O": -1.21}, "mean_basin_volumes_Å3": {"K": 19.6, "I": 11.1, "O": 17.6}}, "ground_state": {"method": "r²SCAN", "program": "our DFT code", "energy_above_hull_meV_per_atom": 18, "magnetic_order": "none"}, "notes_on_the_results": {"notes": ["The remaining notes are on the crystal's structure and ground state.", "The crystal's relaxation began in space group P4/ncc with 36 atoms in the primitive cell, and ended within 0.03 Å of the higher symmetry of space group P4/nmm.", "The crystal lies 18 meV per atom above another structure of this formula, one built by analogy in space group P3_121."]}, "run_times": {"this_property": ["Our DFT code, r²SCAN single point with Bader charges (18 atoms, 150 k-points): 21 s on 4 vCPUs (AMD EPYC)."]}}